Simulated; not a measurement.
{"formula": "ZnS", "space_group": "P6_3mc", "property": "the elastic constants, and the bulk, shear and Young's moduli", "method": {"name": "small strains, starting from the crystal as relaxed in r²SCAN", "program": "VASP 6.6.1", "run_in": "r²SCAN", "as_run": ["VASP strained the relaxed crystal, in r²SCAN."], "in_general": "The cell is strained slightly along each independent direction, its atoms are relaxed, and the elastic constants are read from the stresses, in the ground state's own method and magnetic order. The moduli are Hill's means for a dense polycrystal at 0 K. They say how a perfect crystal gives at first, and nothing of when it yields or breaks. Our DFT code, VASP or ABINIT gives the forces and stresses, and our own scripts fit the constants to them. Outside our DFT code they also relax the atoms, and they correct VASP's stress for its cutoff."}, "notes": ["VASP strained the relaxed crystal, in r²SCAN."], "values": {"bulk_modulus_in_GPa": 78, "shear_modulus_in_GPa": 35, "Young's_modulus_in_GPa": 91}, "structure": {"cell": {"a": 3.807, "c": 6.244}, "sites": [["Zn", "2b", "1/3", "2/3", 0], ["S", "2b", "1/3", "2/3", 0.3742]], "relaxed_in": "r²SCAN", "starting_structure": "a measured one from the Crystallography Open Database"}, "notes_on_the_results": {"notes": ["Elastic constants in GPa (atoms relaxed under strains of about 1%, x along a and y in the plane of a and b): C₁₁ = 127, C₁₂ = 58.7, C₁₃ = 45.5, C₃₃ = 150, C₄₄ = 29.3.", "A polycrystal, by Hill's mean: bulk modulus 78.1 GPa, shear modulus 34.8 GPa, Young's modulus 90.9 GPa, Poisson's ratio 0.31."]}, "run_times": {"this_calculation": ["The learned potential PET-OMat, finite-difference Hessian to precondition DFT's relaxation, 4 runs (4 atoms): 9 to 10 s each on 4 vCPUs (AMD EPYC), summing to 38 s.", "VASP, r²SCAN relaxation in a fixed cell for the elastic constants, 2 runs (4 atoms, 320 k-points): 1.9 min (2 steps) and 2.5 min (3 steps) on 4 vCPUs (AMD EPYC).", "VASP, r²SCAN relaxation in a fixed cell for the elastic constants, 2 runs (4 atoms, 320 k-points, 3 steps): 1.8 to 3.3 min each on 16 vCPUs (AMD EPYC).", "Together these used 1.7 vCPU-hours."]}}